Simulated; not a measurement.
{"formula": "Na2YNpO6", "space_group": "P2_1/c", "property": "relaxed structure and formation energy", "method": {"name": "r²SCAN", "program": "dft", "known_error": "On compounds of Pa to Cm in our tests, with or without rVV10, it missed over 50 measured formation enthalpies by 0.07 to 0.08 eV per atom and 147 volumes by 2.2% on average."}, "notes": ["A learned potential took the relaxation's first steps, and DFT finished it. No distortion of lower symmetry was looked for, except any that an order of spins or orbitals brings, so the crystal may be unstable against one.", "The values with spin–orbit coupling rest on a further run, with no atom moved. All the others leave it out. With Pa to Cm we haven't tested the coupling's effect on the formation energy against measurement, and it can differ much between functionals and between programs.", "The hull is built from a list of measured and predicted phases of these elements, in the same method. Most of those were relaxed by a learned potential and then loosely by DFT, which in a few left the potential's cell as it was.", "In our tests the cohesive energies of 22 transition metals missed by 0.4 eV per atom on average, and a compound carries its elements' errors in proportion.", "In our tests the cohesive energies of Th to Cm missed by up to 1 eV per atom.", "A label such as O1 counts that element's sites, in the structure's order.", "The formation energy is relative to bcc Na, hcp Y (ferromagnetic in r²SCAN, unlike the real metal; the moments lower that metal by about 40 meV per Y atom), α-Np and O₂ molecules.", "Our list of phases has no other structure of this formula, so none was compared.", "Neptunium has no stable isotope, so this crystal is radioactive.", "Where empty 5f levels set the gap, that in r²SCAN can be far narrower than a hybrid functional's, and we haven't tested it against measurement.", "With spin–orbit coupling a gap in r²SCAN is usually too narrow, so it needn't be nearer the real one than the gap without."], "structure": {"cell": {"a": 5.691, "b": 5.854, "c": 9.959, "beta": 124.85}, "sites": [["Na", "4e", 0.2392, 0.0418, 0.7481], ["Y", "2a", 0, 0, 0], ["Np", "2d", 0.5, 0, 0.5], ["O", "4e", 0.1619, 0.1852, 0.4497], ["O", "4e", 0.2625, 0.7148, 0.443], ["O", "4e", 0.3667, 0.0397, 0.2651]], "relaxed_in": "r²SCAN", "before_relaxation": {"source": "a calculated one from the Alexandria database", "space_group": "P2_1/c", "cell": {"a": 5.768, "b": 5.916, "c": 10.081, "beta": 124.88}, "sites": [["Na", "4e", 0.2408, 0.0372, 0.7483], ["Y", "2a", 0, 0, 0], ["Np", "2d", 0.5, 0, 0.5], ["O", "4e", 0.166, 0.1869, 0.4517], ["O", "4e", 0.2634, 0.7164, 0.4458], ["O", "4e", 0.3626, 0.0365, 0.2651]]}}, "values": {"formation_energy_eV_per_atom": -2.813, "energy_above_hull_meV_per_atom": 42, "cohesive_energy_eV_per_atom": 5.58, "band_gap_eV": 1.44, "gap_is_direct": false, "least_direct_gap_eV": 1.45, "density_g_per_cm3": 5.71, "volume_Å3_per_atom": 13.62, "magnetic_order": "none", "formation_energy_with_spin_orbit_eV_per_atom": -2.856, "band_gap_with_spin_orbit_eV": 1.11, "least_direct_gap_with_spin_orbit_eV": 1.15, "dimensions_of_bonding": 3, "is_polar": false, "nearest_neighbours_Å": {"Np–O": 2.01, "Y–O": 2.24, "Na–O": 2.37}, "neighbours": {"Na": "8 O at 2.37 to 2.93 Å [2 more O at 3.41 to 3.46 Å]", "Y": "6 O (2 at 2.24, 2 at 2.25 and 2 at 2.26 Å) [YO₆ octahedron]", "Np": "6 O (4 at 2.01 and 2 at 2.02 Å) [NpO₆ octahedron]", "O1": "1 Np at 2.01 Å, 1 Y at 2.24 Å and 3 Na (1 at 2.39, 1 at 2.79 and 1 at 2.87 Å)", "O2": "1 Np at 2.01 Å, 1 Y at 2.26 Å and 3 Na (1 at 2.40, 1 at 2.76 and 1 at 2.93 Å)", "O3": "1 Np at 2.02 Å, 1 Y at 2.25 Å and 2 Na at 2.37 and 2.53 Å"}, "shortest_distances_of_other_pairs_Å": {"Na–Y": 3.36, "Na–Np": 3.38}, "lowest_mixture_of_other_formulas": [{"formula": "Na2NpO4", "space_group": "Pbam", "share_of_atoms": 0.506, "formation_energy_eV_per_atom": -2.678, "structure_is_by_analogy": true}, {"formula": "Y6NpO12", "space_group": "R-3", "share_of_atoms": 0.317, "formation_energy_eV_per_atom": -3.783, "structure_is_by_analogy": true}, {"formula": "Na5NpO6", "space_group": "C2/m", "share_of_atoms": 0.133, "formation_energy_eV_per_atom": -2.271, "structure_is_from": "the Materials Project"}, {"formula": "O2", "space_group": "C2/m", "share_of_atoms": 0.044, "formation_energy_eV_per_atom": -0.028, "structure_is_from": "the Materials Project"}], "energy_above_that_mixture_meV_per_atom": 42}, "notes_on_the_results": {"notes": ["Through its 8 O, Na shares faces with 1 Y and 1 Np, edges with 4 Na, 2 Y and 2 Np, and corners with 6 Na, 1 Y and 1 Np. Through its 6 O, Y shares faces with 2 Na, edges with 4 Na, and corners with 2 Na and 6 Np. Through its 6 O, Np shares faces with 2 Na, edges with 4 Na, and corners with 2 Na and 6 Y.", "No moments survive from a start with parallel spins.", "The band gap is indirect, from the zone-boundary point k = (0, 0.5, 0) to the zone-boundary point k = (0.5, 0, 0). The least direct gap lies at the zone-boundary point k = (0, 0.5, 0). Here k is in the reciprocal axes of the conventional cell."]}, "run_times": {"relaxation_and_ground_state": ["The learned potential PET-OMat, first guess at the structure, which DFT may not use (20 atoms): 13 s on 4 vCPUs (AMD EPYC).", "r²SCAN single point, 2 runs (20 atoms): 15 s (24 k-points) and 59 s (36 k-points, spin-polarised) on 4 vCPUs (Intel Xeon).", "r²SCAN single point, 2 runs (20 atoms): 20 s (150 k-points) and 64 s (36 k-points, spin-polarised) on 16 vCPUs (Intel Xeon).", "r²SCAN relaxation (20 atoms, 36 k-points, 7 steps): 37 s on 16 vCPUs (Intel Xeon).", "r²SCAN single point with band energies, 2 runs (20 atoms, 36 k-points): 7 s (bands at 97 k-points) and 7 s (bands at 46 k-points) on 16 vCPUs (AMD EPYC).", "r²SCAN single point with band energies (20 atoms, 36 k-points, bands at 17 k-points): 24 s on 4 vCPUs (Intel Xeon).", "r²SCAN+SOC single point with band energies, 2 runs (20 atoms, 24 k-points): 41 s (bands at 14 k-points) and 13 min (with a search for the band edges over many further k-points) on 16 vCPUs.", "Together these used 4.4 vCPU-hours."]}}